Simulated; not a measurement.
{"formula": "CsErZnSe3", "space_group": "Cmcm", "property": "a lanthanide's 4f levels, the gap with them, and whether a valence holds", "method": {"name": "r²SCAN+U on the 4f shell, starting from the crystal as relaxed in r²SCAN+rVV10", "program": "our DFT code", "settings": {"U": 5, "valence": 3}, "run_in": "r²SCAN+U, with Er³⁺ and U = 5 eV", "in_general": "The crystal is recalculated, unmoved, with U on the 4f electrons, their spins usually parallel, without spin–orbit coupling or multiplets. Gaps are mostly too narrow: at U = 5 eV, EuO gets 0.3 eV in its measured cell, against 0.9 measured (Steeneken, arXiv:1203.6771), and less if relaxed without U. Trivalent ions' 4f levels lie 1.5 to 2.5 eV too low against anions' states, which widens Ce³⁺'s gaps. Our DFT code or VASP gives the states and their weights on the 4f shell, and our own scripts steer the shell to its valence and read the levels from those weights.", "caveats": ["Against an anion's states this method often puts a trivalent ion's 4f levels 1.5 to 2.5 eV too low, as measured gaps show.", "The U of 5 eV was chosen here among published values, partly by the measured gaps of the lanthanides' sesquioxides, which may have included this crystal.", "Our PAW files hold the 4f electrons of Er in the core, as those of a trivalent ion, so its 4f moments and levels are left out unless a method treats that shell by name."]}, "notes": ["Which orbitals are filled was chosen by a search in PBEsol+U, which doesn't prove that no filling is lower."], "values": {"band_gap_with_the_4f_electrons_by_r²SCAN+U_in_eV": 2.49, "position_of_the_highest_filled_4f_level_by_r²SCAN+U_in_eV": -5.8, "position_of_the_lowest_empty_4f_level_by_r²SCAN+U_in_eV": 2.9, "whether_the_4f_shell_keeps_its_valence_in_r²SCAN+U": true}, "structure": {"cell": {"a": 4.092, "b": 15.799, "c": 10.8}, "sites": [["Cs", "4c", 0, 0.2587, 0.25], ["Er", "4a", 0, 0, 0], ["Zn", "4c", 0, 0.5407, 0.25], ["Se", "4c", 0, 0.946, 0.25], ["Se", "8f", 0, 0.3817, 0.5564]], "relaxed_in": "r²SCAN+rVV10", "starting_structure": "a measured one from the Crystallography Open Database"}, "notes_on_the_results": {"notes": ["4f levels: our DFT code calculated the crystal again in r²SCAN+U, with U − J = 5 eV on Er's 4f electrons, which are in the valence, without spin–orbit coupling and without moving an atom. It started Er as Er³⁺, 4f¹¹, with all 4f spins parallel.", "The shell keeps that count. Its empty orbitals take 0.03 electrons more, by mixing with the neighbours' states.", "The highest filled 4f level is centred 5.8 eV below the top of the filled states that are less than half 4f, and the lowest empty one 2.9 eV above that top. Against an anion's states this method often puts a trivalent ion's 4f levels 1.5 to 2.5 eV too low, as measured gaps show.", "Band gap with the 4f electrons: 2.49 eV, from states that are 0% 4f to states that are 0% 4f.", "The spin moment on Er is 3.01 μB, and the net spin moment 3.00 μB per formula unit. By Hund's rules the free ion has an orbital moment too, which is left out here, and which adds to the spin, for J = 15/2 and gJ = 9.00 μB."]}, "run_times": {"this_calculation": ["Our DFT code, r²SCAN+U ground state and band edges, after a search of 4f occupations in PBEsol+U (12 atoms, 20 k-points, spin-polarised): 69 s on 16 vCPUs (Intel Xeon)."]}}